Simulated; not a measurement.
{"formula": "Tl3ReClF6", "space_group": "P4/mbm", "property": "effective masses", "method": {"name": "r²SCAN without spin–orbit coupling or phonons, as the bare bands' conductivity masses, averaged over each edge's carriers at 300 K", "program": "The DFT code and BoltzTraP2 26.3.1", "known_error": "We have no test on magnets or on bands as narrow as its holes', whose masses depend strongly on the functional, and whose real carriers often hop as small polarons."}, "notes": ["A carrier's mass is the harmonic mean over directions.", "The distance to the next band is the least at one k-point, among the states within 0.1 eV of the edge.", "A density-of-states mass is that of one band with both spins which would hold as many carriers.", "Spin–orbit coupling on its heavy atoms can change the masses markedly.", "Spin–orbit coupling splits a degenerate valence top, and can make the holes' density-of-states mass lighter.", "The moments are held in their order, which a real crystal may have lost at 300 K. Another order, even of nearly the same energy, can halve or double a heavy mass.", "Values are capped at 50 mₑ. A heavier mass is only rough, and the interpolation's noise can make it far too light.", "The remaining notes are on the crystal's structure and ground state.", "With spin–orbit coupling a gap in r²SCAN is usually too narrow, so it needn't be nearer the real one than the gap without.", "The magnetic orders were compared without spin–orbit coupling, which is strong on Re, and can change which is lowest.", "r²SCAN can choose the wrong magnetic order, or give one to a crystal that really has none."], "caution": "The crystal's structure or ground state is in some doubt; see the notes after the results.", "structure": {"cell": {"a": 8.409, "c": 6.211}, "sites": [["Tl", "2a", 0, 0, 0], ["Tl", "4h", 0.1796, 0.6796, 0.5], ["Re", "2d", 0, 0.5, 0], ["Cl", "2b", 0, 0, 0.5], ["F", "4g", 0.1651, 0.6651, 0], ["F", "8k", 0.3864, 0.8864, 0.2301]], "relaxed_in": "r²SCAN", "starting_structure": "a calculated one from the Open Quantum Materials Database"}, "values": {"electron_mass_mₑ": 0.59, "electron_masses_by_direction_mₑ": {"in the ab plane": 0.66, "along c": 0.49}, "electron_density_of_states_mass_mₑ": 0.67, "effective_density_of_conduction_states_at_300_K_per_cm3": 1.4e+19, "conduction_bottom_at": "A", "distance_to_the_next_conduction_band_of_its_spin_eV": 0.0, "distance_to_the_conduction_bottom_of_the_other_spin_eV": 0.04, "hole_mass_mₑ": 37, "hole_masses_by_direction_mₑ": {"in the ab plane": "over 50", "along c": 14}, "hole_density_of_states_mass_mₑ": 19, "effective_density_of_valence_states_at_300_K_per_cm3": 2.1e+21, "valence_top_at": "Z", "distance_to_the_next_valence_band_of_its_spin_eV": 0.0, "distance_to_the_valence_top_of_the_other_spin_eV": 1.22}, "ground_state": {"method": "r²SCAN", "program": "dft", "energy_above_hull_meV_per_atom": 17, "magnetic_order": "ferromagnetic", "kind_of_order_is_decided_in_this_method": false}, "notes_on_the_results": {"notes": ["Two bands of one spin meet at the conduction bottom, to within 5 meV.", "Holes, whose edge lies at Z: 180 mₑ in the ab plane and 14.4 along c, with a harmonic mean of 37.1. Their density-of-states mass, that of one band with both spins which would hold as many carriers as all their valleys do, is 19.0 mₑ. Two bands of one spin meet at the edge, to within 5 meV. The other spin's edge lies about 1.22 eV lower.", "The remaining notes are on the crystal's structure and ground state.", "The magnetic order is undecided, since the lowest states are too close to rank with confidence.", "The gap depends on the order: in r²SCAN and on the same k-points, another state, with opposed spins and no net moment, has a gap that is 0.05 eV wider.", "Without a U, the gap in r²SCAN of a compound with moments on an open d shell can be several times too narrow."]}, "run_times": {"this_property": ["r²SCAN single point with band energies, 5 runs (22 atoms, 150 k-points, spin-polarised): from 21 s (bands at 24 k-points) to 2.4 min (bands at 320 k-points) on 16 vCPUs (Intel Xeon), summing to 5.8 min.", "BoltzTraP2, band interpolation and Boltzmann transport (22 atoms, 16 bands, 186 irreducible k-points): 3 s on 4 vCPUs (AMD EPYC).", "Together these used 92 vCPU-minutes."]}}